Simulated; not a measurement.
{"formula": "Rh8GeSb2", "space_group": "Immm", "property": "electric field gradients and quadrupole couplings", "method": {"name": "r²SCAN", "program": "dft", "known_error": "In our tests on 74 crystals, 83 quadrupole couplings of various elements lay typically 10% from the measured ones, and within 25% four times in five, though small ones can be far off."}, "notes": ["The gradients are for atoms at rest. Vzz is the tensor's principal value of largest size. A coupling is the size of eQVzz/h, for the isotope's tabulated quadrupole moment Q (Stone, IAEA, INDC(NDS)-0833, 2021). A site's number counts its element's sites in the structure's order.", "Spin–orbit coupling is left out, which can move the gradients at and beside Sb. In our tests it moved some heavy elements' by next to nothing, and Bi's in Bi₂Se₃ by over half."], "caution": "Some of these results are doubtful; see the notes after them.", "structure": {"cell": {"a": 3.942, "b": 7.321, "c": 11.872}, "sites": [["Rh", "4g", 0, 0.22, 0], ["Rh", "4i", 0, 0, 0.1751], ["Rh", "8l", 0, 0.2591, 0.333], ["Ge", "2b", 0, 0.5, 0.5], ["Sb", "4j", 0.5, 0, 0.3511]], "relaxed_in": "r²SCAN", "starting_structure": "a calculated one from the Alexandria database"}, "values": {"sites": {"Rh1": {"Vzz_1e21_V_per_m2": -2.18, "asymmetry": 0.28}, "Rh2": {"Vzz_1e21_V_per_m2": -1.05, "asymmetry": 0.18}, "Rh3": {"Vzz_1e21_V_per_m2": 2.13, "asymmetry": 0.44}, "Ge": {"Vzz_1e21_V_per_m2": 3.83, "asymmetry": 0.79, "isotope": "73Ge", "quadrupole_coupling_size_MHz": 18.1, "highest_NQR_line_MHz": 2.86}, "Sb": {"Vzz_1e21_V_per_m2": -10.3, "asymmetry": 0.68, "Vzz_axis": "along b", "isotope": "121Sb", "quadrupole_coupling_size_MHz": 135, "highest_NQR_line_MHz": 37.7}}}, "ground_state": {"method": "r²SCAN", "program": "dft", "energy_above_hull_meV_per_atom": 67, "magnetic_order": "none"}, "notes_on_the_results": {"notes": ["By Löwdin's projections, Sb's p orbital along the axis of Vzz holds 1.14 electrons, and the two across it 1.05 each on average. These counts move charge from anions to cations, so they compare only between sites with like neighbours, and to about 0.03 electron. In our tests an imbalance of under 0.2 electron followed the gradient poorly.", "At Rh1, Rh2, Rh3 and Ge, a coarser mesh of k-points may change the gradient by up to a quarter, or by 0.04 × 10²¹ V/m² where it is small."]}, "run_times": {"this_property": ["r²SCAN single point with electric field gradients (11 atoms, 1,080 k-points): 23 s on 16 vCPUs (Intel Xeon).", "r²SCAN single point with electric field gradients (11 atoms, 540 k-points): 15 s on 4 vCPUs (AMD EPYC).", "r²SCAN single point (11 atoms, 540 k-points): 24 s on 4 vCPUs (AMD EPYC).", "Together these used 8.7 vCPU-minutes."]}}